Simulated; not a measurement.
{"formula": "Sm2Mo4O15", "space_group": "P-1", "property": "electric field gradients and quadrupole couplings", "method": {"name": "r²SCAN", "program": "our DFT code", "known_error": "In our tests on 74 crystals, 83 quadrupole couplings of various elements lay typically 10% from the measured ones, and within 25% four times in five, though small ones can be far off."}, "notes": ["The gradients are for atoms at rest. Vzz is the tensor's principal value of largest size. A coupling is the size of eQVzz/h, for the isotope's tabulated quadrupole moment Q (Stone, IAEA, INDC(NDS)-0833, 2021). A site's number counts its element's sites in the structure's order.", "Any hyperfine field from the 4f moments of Sm is left out.", "The remaining notes are on the crystal's structure and ground state.", "Sm is calculated as trivalent, with its 4f electrons held in the core, so their moment and levels are left out. Its PAW file is pslibrary's, regenerated with an added f projector that was set by agreement with VASP.", "Sm's empty 4f level may really lie below the conduction band, and narrow the gap.", "The gap in r²SCAN is usually too narrow, unless a real 4f level lies inside it."], "caution": "Some of these results are doubtful; see the notes after them.", "values": {"sites": {"Sm1": {"Vzz_1e21_V_per_m2": null}, "Sm2": {"Vzz_1e21_V_per_m2": null}, "Sm3": {"Vzz_1e21_V_per_m2": null}, "Mo1": {"Vzz_1e21_V_per_m2": -2.2, "asymmetry": 0.81, "isotope": "95Mo", "quadrupole_coupling_size_MHz": 1.17, "highest_NQR_line_MHz": 0.319}, "Mo2": {"Vzz_1e21_V_per_m2": 3.66, "asymmetry": 0.14, "isotope": "95Mo", "quadrupole_coupling_size_MHz": 1.95, "highest_NQR_line_MHz": 0.582}, "Mo3": {"Vzz_1e21_V_per_m2": -6.7, "asymmetry": 0.44, "isotope": "95Mo", "quadrupole_coupling_size_MHz": 3.56, "highest_NQR_line_MHz": 1.03}, "Mo4": {"Vzz_1e21_V_per_m2": -3.55, "asymmetry": 0.73, "isotope": "95Mo", "quadrupole_coupling_size_MHz": 1.89, "highest_NQR_line_MHz": 0.522}, "Mo5": {"Vzz_1e21_V_per_m2": 2.97, "asymmetry": 0.73, "isotope": "95Mo", "quadrupole_coupling_size_MHz": 1.58, "highest_NQR_line_MHz": 0.438}, "Mo6": {"Vzz_1e21_V_per_m2": -11.3, "asymmetry": 0.36, "isotope": "95Mo", "quadrupole_coupling_size_MHz": 5.98, "highest_NQR_line_MHz": 1.75}, "O1": {"Vzz_1e21_V_per_m2": 6.04, "asymmetry": 0.25, "Vzz_axis": "at 12° to its shortest bond (to Mo)", "isotope": "17O", "quadrupole_coupling_size_MHz": 3.74, "highest_NQR_line_MHz": 1.11}, "O2": {"Vzz_1e21_V_per_m2": 2.76, "asymmetry": 0.59, "Vzz_axis": "towards a neighbouring Mo", "isotope": "17O", "quadrupole_coupling_size_MHz": 1.71, "highest_NQR_line_MHz": 0.484}, "O3": {"Vzz_1e21_V_per_m2": 3.48, "asymmetry": 0.77, "Vzz_axis": "towards a neighbouring Mo", "isotope": "17O", "quadrupole_coupling_size_MHz": 2.16, "highest_NQR_line_MHz": 0.592}, "O4": {"Vzz_1e21_V_per_m2": 2.43, "asymmetry": 0.89, "Vzz_axis": "towards a neighbouring Mo", "isotope": "17O", "quadrupole_coupling_size_MHz": 1.5, "highest_NQR_line_MHz": 0.404}, "O5": {"Vzz_1e21_V_per_m2": 3.26, "asymmetry": 0.58, "Vzz_axis": "at 88° to its shortest bond (to Mo)", "isotope": "17O", "quadrupole_coupling_size_MHz": 2.02, "highest_NQR_line_MHz": 0.573}, "O6": {"Vzz_1e21_V_per_m2": 2.5, "asymmetry": 0.68, "Vzz_axis": "at 12° to its shortest bond (to Mo)", "isotope": "17O", "quadrupole_coupling_size_MHz": 1.55, "highest_NQR_line_MHz": 0.431}, "O7": {"Vzz_1e21_V_per_m2": 3.18, "asymmetry": 0.53, "Vzz_axis": "at 75° to its shortest bond (to Mo)", "isotope": "17O", "quadrupole_coupling_size_MHz": 1.97, "highest_NQR_line_MHz": 0.562}, "O8": {"Vzz_1e21_V_per_m2": 1.83, "asymmetry": 0.22, "Vzz_axis": "towards a neighbouring Mo", "isotope": "17O", "quadrupole_coupling_size_MHz": 1.13, "highest_NQR_line_MHz": 0.337}, "O9": {"Vzz_1e21_V_per_m2": 4.64, "asymmetry": 0.06, "Vzz_axis": "towards a neighbouring Mo", "isotope": "17O", "quadrupole_coupling_size_MHz": 2.87, "highest_NQR_line_MHz": 0.862}, "O10": {"Vzz_1e21_V_per_m2": 2.55, "asymmetry": 0.57, "Vzz_axis": "towards a neighbouring Mo", "isotope": "17O", "quadrupole_coupling_size_MHz": 1.58, "highest_NQR_line_MHz": 0.449}, "O11": {"Vzz_1e21_V_per_m2": 2.06, "asymmetry": 0.26, "Vzz_axis": "towards a neighbouring Mo", "isotope": "17O", "quadrupole_coupling_size_MHz": 1.28, "highest_NQR_line_MHz": 0.378}, "O12": {"Vzz_1e21_V_per_m2": 2.47, "asymmetry": 0.48, "Vzz_axis": "towards a neighbouring Mo", "isotope": "17O", "quadrupole_coupling_size_MHz": 1.53, "highest_NQR_line_MHz": 0.441}, "O13": {"Vzz_1e21_V_per_m2": 4.96, "asymmetry": 0.34, "Vzz_axis": "at 21° to its shortest bond (to Mo)", "isotope": "17O", "quadrupole_coupling_size_MHz": 3.07, "highest_NQR_line_MHz": 0.901}, "O14": {"Vzz_1e21_V_per_m2": 2.68, "asymmetry": 0.26, "Vzz_axis": "towards a neighbouring Mo", "isotope": "17O", "quadrupole_coupling_size_MHz": 1.66, "highest_NQR_line_MHz": 0.492}, "O15": {"Vzz_1e21_V_per_m2": 1.57, "asymmetry": 0.37, "Vzz_axis": "at 23° to its shortest bond (to Mo)", "isotope": "17O", "quadrupole_coupling_size_MHz": 0.973, "highest_NQR_line_MHz": 0.284}, "O16": {"Vzz_1e21_V_per_m2": 2.21, "asymmetry": 0.34, "Vzz_axis": "towards a neighbouring Mo", "isotope": "17O", "quadrupole_coupling_size_MHz": 1.37, "highest_NQR_line_MHz": 0.401}, "O17": {"Vzz_1e21_V_per_m2": 2.6, "asymmetry": 0.49, "Vzz_axis": "towards a neighbouring Mo", "isotope": "17O", "quadrupole_coupling_size_MHz": 1.61, "highest_NQR_line_MHz": 0.464}, "O18": {"Vzz_1e21_V_per_m2": 2.32, "asymmetry": 0.97, "isotope": "17O", "quadrupole_coupling_size_MHz": 1.44, "highest_NQR_line_MHz": 0.382}, "O19": {"Vzz_1e21_V_per_m2": 3.61, "asymmetry": 0.4, "Vzz_axis": "towards a neighbouring Mo", "isotope": "17O", "quadrupole_coupling_size_MHz": 2.24, "highest_NQR_line_MHz": 0.651}, "O20": {"Vzz_1e21_V_per_m2": 3.45, "asymmetry": 0.48, "Vzz_axis": "towards a neighbouring Mo", "isotope": "17O", "quadrupole_coupling_size_MHz": 2.14, "highest_NQR_line_MHz": 0.615}, "O21": {"Vzz_1e21_V_per_m2": 2.6, "asymmetry": 0.86, "Vzz_axis": "towards a neighbouring Mo", "isotope": "17O", "quadrupole_coupling_size_MHz": 1.61, "highest_NQR_line_MHz": 0.435}, "O22": {"Vzz_1e21_V_per_m2": 3.89, "asymmetry": 0.79, "Vzz_axis": "towards a neighbouring Mo", "isotope": "17O", "quadrupole_coupling_size_MHz": 2.41, "highest_NQR_line_MHz": 0.659}, "O23": {"Vzz_1e21_V_per_m2": 2.93, "asymmetry": 0.48, "Vzz_axis": "towards a neighbouring Mo", "isotope": "17O", "quadrupole_coupling_size_MHz": 1.81, "highest_NQR_line_MHz": 0.522}}}, "structure": {"cell": {"a": 9.405, "b": 10.972, "c": 11.519, "alpha": 104.34, "beta": 109.47, "gamma": 108.92}, "sites": [["Sm", "2i", 0.2152, 0.5566, 0.5902], ["Sm", "2i", 0.2346, 0.7228, 0.1749], ["Sm", "2i", 0.3351, 0.1593, 0.7985], ["Mo", "2i", 0.0662, 0.3682, 0.2031], ["Mo", "2i", 0.0853, 0.8109, 0.447], ["Mo", "2i", 0.0895, 0.0328, 0.1818], ["Mo", "2i", 0.267, 0.4818, 0.9202], ["Mo", "2i", 0.4156, 0.2766, 0.5188], ["Mo", "2i", 0.4739, 0.0655, 0.1327], ["O", "1a", 0, 0, 0], ["O", "2i", 0.0296, 0.4339, 0.3419], ["O", "2i", 0.0343, 0.6596, 0.4878], ["O", "2i", 0.055, 0.4215, 0.8888], ["O", "2i", 0.0923, 0.0035, 0.8005], ["O", "2i", 0.1029, 0.1999, 0.6667], ["O", "2i", 0.1095, 0.8799, 0.1673], ["O", "2i", 0.119, 0.7126, 0.948], ["O", "2i", 0.1477, 0.245, 0.225], ["O", "2i", 0.1876, 0.9643, 0.5929], ["O", "2i", 0.2187, 0.509, 0.1998], ["O", "2i", 0.2259, 0.8078, 0.378], ["O", "2i", 0.2468, 0.1187, 0.3804], ["O", "2i", 0.2893, 0.5154, 0.784], ["O", "2i", 0.326, 0.1115, 0.1662], ["O", "2i", 0.3344, 0.3547, 0.9466], ["O", "2i", 0.3349, 0.7872, 0.7547], ["O", "2i", 0.3415, 0.4023, 0.548], ["O", "2i", 0.3844, 0.6437, 0.066], ["O", "2i", 0.4111, 0.0565, 0.9596], ["O", "2i", 0.4167, 0.6645, 0.5205], ["O", "2i", 0.452, 0.9261, 0.1944], ["O", "2i", 0.4744, 0.234, 0.6612]], "relaxed_in": "r²SCAN", "starting_structure": "a measured one from the Crystallography Open Database"}, "ground_state": {"method": "r²SCAN", "program": "our DFT code", "energy_above_hull_meV_per_atom": 0, "magnetic_order_without_4f_moments": "none"}, "notes_on_the_results": {"notes": ["In 10²¹ V/m², Vzz comes out as +8.97 (asymmetry 0.42) at Sm1, +13.0 (asymmetry 0.54) at Sm2 and +9.75 (asymmetry 0.51) at Sm3. That isn't given as a value, since the 4f electrons are frozen as a round shell, which leaves out their own gradient.", "By Löwdin's projections, O1's p orbital along the axis of Vzz holds 1.51 electrons, and the two across it 1.66 each on average; O13's p orbital along the axis of Vzz holds 1.53 electrons, and the two across it 1.66 each on average; O9's p orbital along the axis of Vzz holds 1.53 electrons, and the two across it 1.68 each on average. These counts move charge from anions to cations, so they compare only between sites with like neighbours, and to about 0.03 electron. In our tests an imbalance of under 0.2 electron followed the gradient poorly.", "Where the asymmetry is near 1, Vzz's sign and axis say little."]}, "run_times": {"this_property": ["Our DFT code, r²SCAN single point with electric field gradients (63 atoms, 48 k-points): 81 s on 16 vCPUs (AMD EPYC).", "Our DFT code, r²SCAN single point (63 atoms, 48 k-points): 2.1 min on 16 vCPUs (AMD EPYC).", "Together these used 55 vCPU-minutes."]}}